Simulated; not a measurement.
{"formula": "Ti5C4O", "space_group": "R-3m", "property": "surface energy and work function", "of": {"face": "(1 0 -1 10)", "termination": "Ti5C4O, with Ti5C4O at 2.16 Å beneath it as cut"}, "method": {"name": "r²SCAN on a slab", "program": "dft", "known_error": "In our r²SCAN tests, work functions were 0.2 eV too low on average and up to 0.7 (37 faces of 16 crystals), and five elements' mean surface energies within 21% of measurement; compounds' are untested."}, "notes": ["The surface stress is rough: in our test on one face of a metal, it went from 0.8 to 1.9 N/m with the mesh and the thickness.", "The cut breaks 17.1 Ti–C (2.07 to 2.21 Å) and 4.3 Ti–O (2.23 Å) bonds per nm², for the two new faces together.", "The slab is bare and stoichiometric. A learned potential (PET-OMat) chose its cut and starting positions, from which r²SCAN relaxed it. A reconstruction may have been missed, and no other thickness was tried."], "caution": "The crystal's structure or ground state is in some doubt; see the notes after the results.", "values": {"surface_energy_J_per_m2": 1.64, "work_function_eV": 3.62, "tensile_surface_stress_averaged_over_directions_N_per_m": 3.4, "outer_atoms_move_out_from_slab_middle_A": {"Ti": {"least": -0.21, "greatest": -0.05}, "C": 0.05, "O": -0.07}}, "structure": {"cell": {"a": 3.058, "c": 37.432}, "sites": [["Ti", "3a", 0, 0, 0], ["Ti", "6c", 0, 0, 0.2031], ["Ti", "6c", 0, 0, 0.3988], ["C", "6c", 0, 0, 0.1011], ["C", "6c", 0, 0, 0.2999], ["O", "3b", 0, 0, 0.5]], "relaxed_in": "r²SCAN", "starting_structure": "a calculated one, made by putting other elements into a structure from the Materials Project or the Crystallography Open Database and relaxing it with the learned potential PET-OMat", "slab": {"atoms": 50, "thickness_A": 10.8, "surface_cell": {"a": 3.06, "b": 15.28, "gamma": 90.0}}}, "ground_state": {"method": "r²SCAN", "program": "dft", "energy_above_hull_meV_per_atom": 38, "magnetic_order": "none"}, "notes_on_the_results": {"notes": ["The remaining notes are on the crystal's structure and ground state.", "Another structure of this formula, one built by analogy with a form of Hf₅C₄O, in space group C2/m, lies 31 meV per atom below the crystal."]}, "run_times": {"this_property": ["The learned potential PET-OMat, first guess at the structure, which DFT may not use (10 atoms): 14 s on 4 vCPUs (Intel Xeon).", "The learned potential PET-OMat, screening and relaxations of candidate slabs, 3 runs (at most 112 atoms): from 36 s (1 face) to 2.7 min (14 faces) on 16 vCPUs (AMD EPYC), summing to 4.4 min.", "r²SCAN relaxation in a fixed cell, 3 runs (cell with vacuum, 6 steps): from 25 s (20 atoms, 84 k-points) to 57 s (40 atoms, 36 k-points) on 16 vCPUs (AMD EPYC), summing to 1.8 min.", "r²SCAN single point, 4 runs: from 26 s (10 atoms, 2,250 k-points) to 82 s (40 atoms, 90 k-points, cell with vacuum) on 16 vCPUs, summing to 3.4 min.", "r²SCAN single point, 2 runs: 45 s (20 atoms, 198 k-points, cell with vacuum) and 98 s (10 atoms, 2,160 k-points) on 4 vCPUs (Intel Xeon 6975P-C).", "Together these used 2.8 vCPU-hours.", "These runs were for 3 cuts of its faces together."]}}